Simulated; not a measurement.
{"formula": "CdSnF6", "space_group": "R-3", "property": "point defect", "of": {"defect": "Cd vacancy"}, "method": {"name": "r²SCAN supercell at one k-point, searched from several starting structures in PBEsol, corrected for its size, and set against HSE06's band edges", "program": "VASP 6.6.1, with our DFT code for the band edges and the permittivity, and pydefect 0.10.1 for the correction", "known_error": "This sort of defect wasn't checked systematically, but donors' levels deeper than 0.1 eV were 0.4 eV from measured ones on average, and anion vacancies' 0.6 eV, and localised holes were up to 0.8 eV too deep; formation energies were 0.5 eV off for Schottky and Frenkel pairs, nearly all in halides, and a like calculation of neutral oxygen vacancies was 0.8 eV off."}, "notes": ["Charges from +4 to −2 were calculated, in a supercell of 48 atoms whose images lie 9.5 Å apart. There, at one mean-value k-point, away from Γ, VASP relaxed 40 defect structures with PBEsol, and then, with r²SCAN, the best at each charge that the defect held. A relaxation stops, often at its first step in the second functional, once it is predicted to gain under 4 meV more in the first or 8 meV in the second, and that gain is counted. One that runs out of steps may have up to 50 meV left. The size correction (after Kumagai and Oba) uses a static permittivity of 5.4 to 6.0 by axis.", "The remaining notes are on the crystal's structure and ground state.", "The gap of a halide in r²SCAN is typically 25 to 35% too narrow, by our tests."], "caution": "Some of these results are doubtful; see the notes after them.", "structure": {"cell": {"a": 5.287, "c": 14.849}, "sites": [["Cd", "3a", 0, 0, 0], ["Sn", "3b", 0, 0, 0.5], ["F", "18f", 0.0158, 0.3109, 0.5775]], "relaxed_in": "r²SCAN", "starting_structure": "a calculated one from the Materials Project"}, "values": {"host_band_gap_eV": 6.25, "stable_charges": [-1, -2], "further_charges_may_be_stable": true, "transition_levels": [{"charges": "-1/-2", "above_valence_band_eV": 3.56, "below_conduction_band_eV": 2.69, "kind": "hole localised at the defect"}], "formation_energy_with_fermi_level_at_valence_band_top_eV": {"-1": 5.06, "-2": 8.63}, "formation_energy_with_fermi_level_in_mid_gap_eV": 1.93, "growth_for_these_energies": {"favours_the_defect": "most", "chemical_potentials_from_elements_at_0_K_eV": {"Cd": -5.89}, "in_equilibrium_with": ["F₂ gas at 1000 K and 1 bar", "solid SnF₄ from the Materials Project"]}, "opposite_growth": {"chemical_potentials_from_elements_at_0_K_eV": {"Cd": -1.1}, "in_equilibrium_with": ["solid CdF₂ from the Materials Project", "solid Sn₃F₈ from the Materials Project"], "adds_to_formation_energy_eV": 4.78}, "unpaired_electrons": {"-1": 1, "-2": 0}, "capture_of_a_carrier": {"charge_before": -1, "captures": "electron", "zero_phonon_line_eV": 2.69, "relaxation_energy_eV": 2.07, "mean_phonon_energy_meV": 39, "huang_rhys_factor": 52.4, "classical_barrier_to_nonradiative_capture_eV": 0.05, "emission_peak_if_radiative_eV": null, "emission_width_at_300_K_eV": null}}, "ground_state": {"method": "r²SCAN", "program": "our DFT code", "energy_above_hull_meV_per_atom": 0, "magnetic_order": "none"}, "notes_on_the_results": {"notes": ["Aligned by the mean electrostatic potential, HSE06's valence-band top lies 1.00 eV below r²SCAN's, and its conduction-band bottom 0.38 eV above r²SCAN's, whose gap is 4.87 eV with the supercell's settings. These values leave out spin–orbit coupling, which hardly changes the ground state's gap. Unless it is said below, a deep level stays put while those edges move, so its depth changes by that edge's shift.", "At the level (−1/−2) the hole is localised on a single F (one with 1 Sn neighbour). Its energy is taken from the orbital that it empties, in the distorted cell with that orbital filled, since r²SCAN would spread it out, and moves with the valence-band top from r²SCAN to HSE06.", "At a charge of −2, its 6 nearest F (at first 2.23 Å away) move about 0.1 Å outwards. At a charge of +1, with three unpaired electrons and 55% of the atoms' spin on two F, one F atom nearby moves 2.6 Å, into the empty site, and then has 5 F at 1.94 to 2.27 Å. At a charge of −1 the defect has the localised hole. 95% of its orbital is on one F. The F's bond to Sn, of 1.92 Å, lengthens by 0.30 Å.", "At a charge of −1 the defect can capture an electron from the conduction-band bottom, which frees 2.69 eV. The atoms then move, by 5.9 amu^½ Å in mass-weighted distance, and give 2.07 eV to phonons, so the emission peaks at 0.62 eV. Of that relaxation, 0.59 eV is the correction for the cell's size, mostly for the ions' polarisation beyond it. The motion and its forces are only those within the cell. By the forces that set off that motion, the phonons' mean energy is 39 meV, and so the Huang–Rhys factor is 52. That makes the band 0.67 eV wide at half its height in the cold, and 0.84 eV at 300 K. The two states' parabolas cross 0.05 eV up, which is the classical barrier to capture without light. Any error in HSE06's gap passes into these energies. Stiff modes rule the phonons' mean energy, so the Huang–Rhys factor is a lower bound. By these energies so much of what the capture frees goes to phonons that it would hardly give light, so its peak and width are only for information. In our tests in GaN, this method's emission peaks were 0.15 to 0.9 eV too low.", "At a charge of +2, +1 and 0 at least one starting structure didn't settle, or rearranged the whole cell, and is left out. At a charge of 0 or above, the vacancy's holes can bond the anions around it in many ways. So further starting structures brought those anions together, or moved one towards the empty site. The most promising new structures, if any, were also relaxed in r²SCAN, and count where it finds them clearly lower. A still lower one isn't ruled out.", "At a charge of +1, but for the move of the valence-band top to HSE06's, holes are bound hardly more deeply than in the perfect crystal, if at all, and may lie on the host. So that charge isn't counted. By this method a hole also traps itself in the perfect crystal, by 1.47 eV, so no more than the rest of its depth binds it to the defect. Whether a charge more positive than −1 is stable isn't known, since that turns on an energy that this method can't give.", "These numbers aren't settled, and are only for information. With the Fermi level at the valence-band top, the formation energy came out at 3.72 eV at a charge of +1 and 4.87 eV at 0. Counted from the valence-band top, the runs put the level (+1/−1) at 0.67 eV.", "F₂ is taken as no richer than at 1000 K and 1 bar, and all else is at 0 K. With the Fermi level less than 1.94 eV below the conduction-band bottom its energy is below zero, so it would form until it had pushed the Fermi level back.", "The size correction reaches 1.9 eV, so the energy at a charge of −2 is less sure. Each charge's spin was chosen at a k-point that splits degenerate levels, and in PBEsol unless another came close there, so a higher one may be the true one. At a charge of +1 it has in effect become F on Cd's site beside a vacancy of F. No barrier to that change was calculated, so a plain vacancy may persist, with other levels. Only the nearest neighbours are listed, so longer bonds may be left out. HSE06 often makes so wide a gap too narrow, by a few tenths of an eV or, in the widest, by over 2 eV, so levels may lie further from one edge or both than is given, and one just inside the true gap may be missed. The edges' error also passes into the formation energies of charged states, and of those with a shallow or localised carrier."]}, "run_times": {"this_property": ["Our DFT code, r²SCAN single point (8 atoms, 98 k-points): 4 s on 4 vCPUs (AMD EPYC 9R45).", "Our DFT code, HSE06 single point with band energies (8 atoms, 50 k-points, bands at 1 k-point): 19 s on 16 vCPUs (AMD EPYC).", "Our DFT code, r²SCAN single point with band energies (8 atoms, 196 k-points, bands at 4 k-points): 7 s on 4 vCPUs (Intel Xeon).", "Our DFT code, r²SCAN DFPT Γ-point phonons, permittivity and Born charges with their ground state (8 atoms, 98 k-points, further k-points of its own for the field's response): 18 s on 16 vCPUs (AMD EPYC).", "pydefect, finite-size charge corrections, 48 runs: 2 to 3 s each on 4 vCPUs, summing to 1.8 min.", "Its runs, timed or not, include those on the perfect crystal, and any on an element, but not those behind its hull of competing phases."]}}